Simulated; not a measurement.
{"formula": "ThVB4", "space_group": "Cmmm", "property": "relaxed structure and formation energy", "method": {"name": "r²SCAN", "program": "our DFT code", "known_error": "On magnetic metals in our tests, it missed measured formation enthalpies by 0.08 eV per atom and volumes by 2% on average. Its competing phases and elements may have used one too. Put on one zero, their energies agreed within 0.13 meV per atom in nine of ten, but about one magnetic run in fifty ended in another state."}, "notes": ["A learned potential took the relaxation's first steps, and DFT finished it. No distortion of lower symmetry was looked for, except any that an order of spins or orbitals brings, so the crystal may be unstable against one.", "The values with spin–orbit coupling rest on a further run, with no atom moved and the spins started along c. All the others leave it out. In our tests on ThN and ThTe, the coupling raised the formation energy by 0.01 eV per atom in our DFT code, but by 0.06 and 0.03 in VASP.", "The hull is built from a list of measured and predicted phases of these elements, in the same method. Most of those were relaxed by a learned potential and then loosely by DFT, which in a few left the potential's cell as it was.", "In our tests the cohesive energies of 22 transition metals missed by 0.4 eV per atom on average, and a compound carries its elements' errors in proportion.", "In our tests the cohesive energies of Th to Cm missed by up to 1 eV per atom.", "A label such as B1 counts that element's sites, in the structure's order.", "The formation energy is relative to fcc Th, bcc V and α-rhombohedral B.", "Thorium has no stable isotope, so this crystal is radioactive.", "r²SCAN can give a metal moments that are too large, or that the real one lacks, and can choose the wrong order."], "caution": "Some of these results are doubtful; see the notes after them.", "structure": {"cell": {"a": 7.465, "b": 9.601, "c": 3.693}, "sites": [["Th", "4i", 0, 0.1976, 0], ["V", "4g", 0.3363, 0, 0], ["B", "4h", 0.1331, 0, 0.5], ["B", "4j", 0, 0.411, 0.5], ["B", "8q", 0.2208, 0.3458, 0.5]], "relaxed_in": "r²SCAN", "before_relaxation": {"source": "a calculated one from the Materials Project", "space_group": "Cmmm", "cell": {"a": 7.466, "b": 9.609, "c": 3.668}, "sites": [["Th", "4i", 0, 0.1985, 0], ["V", "4g", 0.3381, 0, 0], ["B", "4h", 0.1333, 0, 0.5], ["B", "4j", 0, 0.4107, 0.5], ["B", "8q", 0.221, 0.3458, 0.5]]}}, "values": {"formation_energy_eV_per_atom": -0.713, "energy_above_hull_meV_per_atom": 0, "cohesive_energy_eV_per_atom": 6.61, "band_gap_eV": 0.0, "states_at_fermi_level_per_eV_per_atom": 0.09, "unenhanced_sommerfeld_coefficient_mJ_per_K2_per_mol_of_atoms": 0.21, "density_g_per_cm3": 8.19, "volume_Å3_per_atom": 11.03, "magnetic_order": "antiferromagnetic", "kind_of_order_is_decided_in_this_method": true, "net_moment_μB_per_formula_unit": 0.0, "formation_energy_with_spin_orbit_eV_per_atom": -0.714, "band_gap_with_spin_orbit_eV": 0.0, "states_at_fermi_level_with_spin_orbit_per_eV_per_atom": 0.09, "dimensions_of_bonding": 3, "is_polar": false, "nearest_neighbours_Å": {"B–B": 1.71, "V–B": 2.37, "Th–B": 2.76}, "neighbours": {"Th": "14 B at 2.76 to 2.85 Å, 4 V at 3.15 Å and 5 Th (2 at 3.69, 1 at 3.80 and 2 at 3.87 Å)", "V": "10 B (4 at 2.37, 2 at 2.39 and 4 at 2.41 Å), 1 V at 2.44 Å and 4 Th at 3.15 Å", "B1": "3 B (2 at 1.84 and 1 at 1.99 Å), 2 V at 2.39 Å and 4 Th at 2.83 Å", "B2": "3 B (1 at 1.71 and 2 at 1.76 Å), 4 V at 2.37 Å and 2 Th at 2.76 Å", "B3": "3 B (1 at 1.76, 1 at 1.84 and 1 at 1.89 Å), 2 V at 2.41 Å and 4 Th (2 at 2.82 and 2 at 2.85 Å)"}, "lowest_mixture_of_other_formulas": [{"formula": "ThB4", "space_group": "P4/mbm", "share_of_atoms": 0.625, "formation_energy_eV_per_atom": -0.652, "structure_is_from": "the Materials Project"}, {"formula": "VB", "space_group": "Cmcm", "share_of_atoms": 0.333, "formation_energy_eV_per_atom": -0.917, "structure_is_from": "the Materials Project"}, {"formula": "Th", "share_of_atoms": 0.042}], "energy_above_that_mixture_meV_per_atom": 0}, "notes_on_the_results": {"notes": ["The states at the Fermi level are averaged over about 0.1 eV. Its bands overlap so little that this average may be what gives it most of them, so they and the Sommerfeld coefficient are only rough.", "Another structure of this formula, one built by analogy with a form of ThCrB₄, in space group Pbam, lies 3 meV per atom below the crystal, which counts as a tie, and has nearly the same volume.", "The relaxed crystal is itself among the listed phases, one from the Materials Project, and the Materials Project or the COD lists a sample in its space group.", "It has no gap, as the valence and conduction bands overlap, by at least 0.20 eV.", "With spin–orbit coupling it has no gap, as the valence and conduction bands overlap by at least 0.20 eV. Without it there is none, as they overlap by at least 0.20 eV. The two overlaps come from different k-points, so a change in them needn't all be the coupling's."]}, "run_times": {"relaxation_and_ground_state": ["Our DFT code, r²SCAN single point, 3 runs (12 atoms): from 13 s to 14 s (both of those: 72 k-points, spin-polarised) on 4 vCPUs (AMD EPYC), summing to 41 s.", "Our DFT code, r²SCAN single point, 18 runs (spin-polarised): from 6 s (12 atoms, 336 k-points, light settings) to 31 s (24 atoms, 192 k-points, light settings) on 16 vCPUs, summing to 4.5 min.", "Our DFT code, r²SCAN relaxation, 4 runs (spin-polarised, 6 steps): from 13 s (12 atoms, 288 k-points) to 40 s (24 atoms, 144 k-points) on 16 vCPUs (AMD EPYC), summing to 88 s.", "Our DFT code, r²SCAN single point with band energies, 4 runs (12 atoms, 704 k-points, spin-polarised): from 20 s (bands at 25 k-points) to 59 s (bands at 922 k-points) on 16 vCPUs (AMD EPYC), summing to 2.3 min.", "Our DFT code, r²SCAN single point with density of states (12 atoms, 128 k-points, 1,024-point k-mesh for the density of states, spin-polarised): 17 s on 16 vCPUs (AMD EPYC).", "Our DFT code, r²SCAN+SOC single point with density of states (12 atoms, 128 k-points, 1,024-point k-mesh for the density of states): 2.0 min on 16 vCPUs (AMD EPYC).", "Our DFT code, r²SCAN+SOC single point with band energies (12 atoms, 128 k-points, bands at 12 k-points): 1.8 min on 16 vCPUs (AMD EPYC).", "Together these used 3.4 vCPU-hours."]}}